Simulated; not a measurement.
{"formula": "W3Mn", "space_group": "Pm-3n", "property": "magnetic ground state among collinear orders", "method": {"name": "r²SCAN", "program": "dft", "known_error": "On metals of V to Ni other than oxides and halides in our tests, it told rightly whether a magnet has a net moment or is an antiferromagnet in 82 of 96, made strong magnets' net moments 14% too large on average, and gave moments to 13 of 22 that have no magnetic order. Its competing phases and elements may have used any of our builds. Put on one zero, their energies agreed within 0.13 meV per atom in nine of ten, but about one magnetic run in fifty ended in another state."}, "notes": ["The moments are spins alone, and a site's is that within a sphere whose radius is about 0.4 of its atom's shortest bond.", "The values with spin–orbit coupling rest on a further run, with no atom moved and the spins started along c. All the others leave it out.", "Plain r²SCAN's moments in the antiferromagnetic metals that we tested were about right where the measured ones are large, but 1 to 2 μB too high where those are about 2 μB or less. Plain r²SCAN also gives moments, small or large, to many metals that have no magnetic order."], "caution": "Some of these results are doubtful; see the notes after them.", "values": {"magnetic_order": "antiferromagnetic", "kind_of_order_is_decided_in_this_method": true, "net_moment_μB_per_formula_unit": 0.0, "site_moments_μB": {"Mn": [2.86, -2.86]}, "with_spin_orbit": {"sizes_of_spin_moments_μB": {"Mn": 2.86}}, "without_it_on_the_same_k_points": {"sizes_of_spin_moments_μB": {"Mn": 2.85}}, "list_of_orders": [{"order": "the ground state's order (spins opposed in half of the Mn–Mn pairs at 4.29 Å and all at 4.95 Å)", "energy_meV_per_magnetic_atom": -195}, {"order": "spins opposed in half of the Mn–Mn pairs at 4.29 Å and 2/3 at 4.95 Å", "energy_meV_per_magnetic_atom": -179}, {"order": "spins opposed in all of the Mn–Mn pairs at 4.29 Å and none at 4.95 Å", "energy_meV_per_magnetic_atom": -142}, {"order": "spins opposed in half of the Mn–Mn pairs at 4.29 Å and 1/3 at 4.95 Å", "energy_meV_per_magnetic_atom": -135}, {"order": "parallel spins", "energy_meV_per_magnetic_atom": 0}]}, "structure": {"cell": {"a": 4.949}, "sites": [["W", "6c", 0.25, 0, 0.5], ["Mn", "2a", 0, 0, 0]], "relaxed_in": "r²SCAN", "starting_structure": "a calculated one from the Alexandria database"}, "ground_state": {"method": "r²SCAN", "program": "dft", "energy_above_hull_meV_per_atom": 139}, "notes_on_the_results": {"notes": ["By their coarse meshes of k-points, the list's energies can be several meV off.", "Spins are opposed in half of the Mn–Mn pairs at 4.29 Å and in all at 4.95 Å. The spins form (111) layers 1.4 Å apart, two up and two down.", "This is the lowest state found from six collinear starts. The list's distances and energies, per Mn, are from rougher runs with fewer k-points, on the structure relaxed from parallel spins. With the full k-points, and relaxed only where that promised a gain, this state lies 192 meV per Mn below parallel spins. Relaxing this order promised next to no gain, so its structure is the one to which the parallel start relaxed. The list leaves out the state without moments, which lies at +256."]}}